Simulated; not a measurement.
{"material": "amorphous SiO₂/largely crystalline HfO₂ with an oxide layer of 75% Ga and 25% Te", "family": "dipole layers between amorphous silica and largely crystalline hafnia", "design": {"dopant": "Te", "codopant": "Ga", "share": 75}, "added_cations_1e14_per_cm2": {"Ga": 5.44, "Te": 1.81}, "method": "Learned potentials made this structure. NEP89 quenched the two films, and PET-MAD relaxed them, and then, with every mass set to 25 u, melted the middle of the stack at 5000 K, held it at 3200 K for 4.5 ps, cooled it to 1400 K in 9 ps and then to 100 K, and relaxed it. r²SCAN at 500 eV (PAW, Γ point, dipole correction) then relaxed it for up to 12 steps, towards 0.12 eV/Å. Atoms tagged 0 stayed where the potentials put them, and those tagged 2 moved as one body. The undoped stacks' and crystalline oxides' values were calculated beforehand in the DFT code, with the same PAW files. A threshold shift is the vacuum step of a blank, which is the same stack with a layer of HfO₂, less this stack's.", "check_against_measurements": "This method missed its check: for six elements, differences between mean shifts were 0.32 V off, where 0.25 was allowed and predicting no change gives 0.44. That supports a large change's direction, and not its size. The other quantities are unchecked. No measured shift was compared for Ga. No measured shift was compared for Te.", "limits": "There is no silicon channel, gate metal or fixed charge, and the layer was put at the interface by hand. The potentials have no explicit long-range electrostatics. PET-MAD's energies favour large dipoles more than r²SCAN's do, so it probably exaggerates differences between layers. The slab's free faces can set its gap. The melt's height is fixed by an assumed volume for each oxide, which the added thickness mostly repeats.", "note": "This is one small glass. Its step scatters from glass to glass by 0.6 to 1.2 V, depending on the layer, so only the mean of many is a prediction. A state's shares are as the DFT code divides it among the atoms, and another division would give other shares.", "zero_of_the_shifts": "The blank only adds HfO₂ to HfO₂, which should shift nothing, yet its vacuum step lies 0.26 ± 0.05 V from that of the stack with no layer, for an unknown cause. So the zero of these shifts is unsure by about that much, and those from the blank were mostly more negative than the measured ones. This layer's mean shift is negative from the blank and positive from the stack with no layer, so the calculation doesn't show which way it moves a threshold.", "threshold_shift_of_all_cells_V": {"mean": -0.071, "standard_error": 0.067, "cells": 128, "mean_from_the_stack_with_no_layer": 0.193}, "r2SCAN": {"vacuum_step_hafnia_less_silica_eV": -1.147, "slab_gap_eV": 3.281, "highest_filled_state_shares": {"O": 0.77, "Si": 0.03, "Hf": 0.02, "Ga": 0.0, "Te": 0.18}, "lowest_empty_state_shares": {"O": 0.43, "Si": 0.01, "Hf": 0.08, "Ga": 0.01, "Te": 0.47}, "threshold_shift_V": 0.38, "largest_force_left_eV_per_angstrom": 0.237, "dopants": {"Ga": {"effective_coordination_number": 4.16, "oxygen_bond_angstrom": 1.871, "share_of_its_oxygens_on_Si": 0.42, "share_of_its_oxygens_on_Hf": 0.58}, "Te": {"effective_coordination_number": 3.4, "oxygen_bond_angstrom": 1.953, "share_of_its_oxygens_on_Si": 0.29, "share_of_its_oxygens_on_Hf": 0.57}}, "Si_O_Si_bridges": 41, "oxygens_on_one_Si": 15, "O_O_bonds": 0}, "structure_from_the_learned_potentials": {"cell_angstrom": [10.5, 10.5, 29.0], "elements": "O Si Si O O Si Si O O Si O O O O O O Si Si O O O O O Si O O O O O Si O O Si Si Si O O O O O Si O Si O O Si O Si O O O O O O Si Si Si O Si O Si O O O O O Si Si Si O O O O O Hf O O O O O Hf O Hf O Hf O O O O Hf O O O O O Hf O Hf Hf O Hf O O Hf Hf O O O O Hf O O Hf O O Hf Hf O Hf Hf O Hf Hf O O O Hf O O O O Hf O Hf O O Hf Hf O O O O O O Ga O O O O O Te Ga O O Ga Ga Ga O Ga Te O O O O O", "tags": "100010010110110111110011000011111010011100101100100110011100101100100111222212212121221211222221122221211212112212211212111111212112211222111111111111111111111111111", "positions_angstrom": [[2.775, 1.806, 10.626], [0.858, 0.258, 6.754], [0.683, 7.931, 6.406], [0.767, 7.976, 8.036], [8.859, 2.757, 10.794], [5.648, 7.048, 6.66], [1.409, 3.101, 6.819], [5.181, 8.036, 12.291], [6.904, 7.275, 5.608], [5.289, 2.256, 13.763], [0.006, 5.954, 15.71], [8.52, 2.298, 8.281], [6.036, 1.999, 15.196], [3.336, 5.029, 19.526], [2.857, 6.079, 8.125], [5.061, 3.901, 13.718], [0.982, 9.084, 13.227], [6.44, 0.62, 11.381], [0.192, 6.718, 10.259], [1.95, 8.635, 10.242], [10.346, 3.455, 6.56], [1.143, 9.414, 5.872], [1.739, 3.135, 15.454], [9.094, 9.274, 11.374], [4.306, 6.373, 6.004], [8.108, 4.556, 7.06], [7.948, 8.412, 7.692], [8.141, 2.042, 5.808], [3.125, 5.655, 14.635], [7.725, 2.629, 9.644], [9.352, 5.08, 11.738], [2.592, 6.171, 10.955], [5.19, 8.468, 10.768], [8.178, 8.204, 6.072], [4.689, 5.183, 14.658], [1.36, 10.481, 8.276], [1.685, 6.778, 5.878], [4.946, 10.284, 11.22], [6.345, 9.029, 9.704], [1.148, 7.56, 12.598], [8.206, 0.493, 6.362], [6.148, 6.028, 7.808], [10.029, 3.574, 11.579], [6.993, 0.261, 7.456], [2.827, 6.429, 17.401], [1.472, 7.276, 11.055], [1.627, 2.932, 8.406], [8.802, 3.104, 6.885], [9.994, 9.507, 9.996], [5.395, 8.51, 7.39], [6.852, 3.969, 9.311], [0.926, 3.699, 10.757], [4.584, 7.174, 9.883], [9.749, 0.4, 6.876], [2.838, 5.842, 6.531], [2.246, 3.15, 9.92], [9.194, 6.349, 10.709], [8.606, 7.698, 11.415], [6.639, 9.308, 8.125], [1.596, 1.596, 6.186], [2.239, 2.495, 16.838], [2.412, 4.269, 6.246], [7.766, 10.192, 11.604], [6.689, 1.456, 10.02], [9.667, 7.594, 5.882], [8.064, 9.692, 5.367], [3.489, 5.903, 9.637], [0.899, 9.18, 9.127], [7.376, 5.182, 8.377], [8.364, 6.01, 9.362], [10.352, 2.769, 12.965], [3.501, 4.251, 9.779], [4.631, 6.592, 21.822], [4.301, 8.342, 23.633], [3.152, 10.092, 23.207], [7.11, 4.842, 23.587], [8.578, 4.886, 19.722], [9.554, 8.345, 23.63], [7.152, 10.096, 21.627], [6.097, 4.761, 19.977], [0.489, 1.343, 22.1], [0.829, 1.301, 19.93], [5.745, 4.842, 22.108], [9.1, 2.944, 18.072], [3.155, 3.092, 23.204], [1.858, 4.848, 23.583], [6.544, 10.447, 17.694], [7.158, 6.586, 21.625], [3.194, 8.191, 19.775], [7.513, 10.175, 19.521], [4.628, 3.092, 21.814], [4.627, 10.095, 21.822], [9.88, 6.596, 21.817], [1.856, 1.343, 23.573], [9.553, 4.848, 23.633], [7.71, 10.054, 16.011], [3.949, 9.855, 18.087], [8.408, 6.593, 23.21], [5.744, 1.345, 22.112], [9.551, 1.338, 23.628], [8.407, 3.094, 23.215], [0.385, 6.607, 18.219], [1.903, 3.096, 21.621], [2.2, 10.039, 19.422], [2.184, 10.16, 15.941], [7.159, 3.093, 21.629], [1.221, 3.532, 17.952], [9.879, 3.097, 21.825], [1.389, 9.158, 17.533], [2.028, 6.911, 15.608], [9.873, 10.093, 21.812], [7.112, 8.342, 23.579], [7.458, 3.07, 19.542], [1.903, 10.09, 21.62], [1.908, 6.592, 21.62], [2.351, 3.22, 19.603], [7.157, 6.455, 19.471], [4.298, 1.347, 23.633], [1.967, 6.612, 19.484], [3.155, 6.592, 23.208], [8.541, 1.364, 19.951], [4.83, 1.287, 18.095], [10.024, 4.744, 18.331], [6.33, 2.824, 17.849], [3.911, 1.476, 13.52], [2.254, 9.909, 12.706], [0.494, 4.847, 22.106], [0.979, 0.701, 14.657], [1.86, 8.345, 23.577], [8.425, 8.199, 19.397], [0.781, 4.807, 20.014], [8.407, 10.092, 23.209], [7.109, 1.347, 23.588], [9.954, 8.416, 18.114], [0.696, 8.525, 19.936], [4.3, 4.838, 23.628], [0.493, 8.346, 22.102], [5.741, 8.344, 22.108], [9.193, 10.337, 18.073], [5.986, 1.284, 19.906], [3.574, 3.166, 17.782], [8.845, 8.388, 16.367], [1.199, 1.194, 17.314], [6.388, 9.307, 14.835], [10.054, 1.416, 18.574], [10.044, 9.595, 12.659], [5.478, 6.669, 18.185], [5.624, 6.462, 14.452], [8.839, 0.91, 15.189], [6.044, 8.465, 19.964], [8.607, 6.228, 15.591], [5.104, 8.199, 14.181], [8.383, 6.02, 17.525], [3.322, 1.353, 19.528], [3.274, 0.728, 11.997], [6.609, 3.454, 16.144], [4.701, 8.283, 18.702], [5.087, 4.651, 16.204], [4.248, 5.199, 17.832], [10.372, 2.226, 14.867], [1.013, 8.658, 14.825], [8.087, 4.332, 15.521], [3.419, 1.244, 16.414], [3.477, 8.476, 15.271], [6.282, 1.708, 12.567]]}, "structure_after_r2SCAN": {"cell_angstrom": [10.5, 10.5, 29.0], "elements": "O Si Si O O Si Si O O Si O O O O O O Si Si O O O O O Si O O O O O Si O O Si Si Si O O O O O Si O Si O O Si O Si O O O O O O Si Si Si O Si O Si O O O O O Si Si Si O O O O O Hf O O O O O Hf O Hf O Hf O O O O Hf O O O O O Hf O Hf Hf O Hf O O Hf Hf O O O O Hf O O Hf O O Hf Hf O Hf Hf O Hf Hf O O O Hf O O O O Hf O Hf O O Hf Hf O O O O O O Ga O O O O O Te Ga O O Ga Ga Ga O Ga Te O O O O O", "tags": "100010010110110111110011000011111010011100101100100110011100101100100111222212212121221211222221122221211212112212211212111111212112211222111111111111111111111111111", "positions_angstrom": [[2.741, 1.856, 10.638], [0.858, 0.258, 6.754], [0.683, 7.931, 6.406], [0.767, 7.976, 8.036], [8.868, 2.811, 10.76], [5.648, 7.048, 6.66], [1.409, 3.101, 6.819], [5.14, 8.055, 12.16], [6.904, 7.275, 5.608], [5.306, 2.29, 13.68], [0.192, 5.825, 15.391], [8.52, 2.298, 8.281], [6.09, 2.114, 15.109], [3.792, 5.326, 19.146], [2.857, 6.079, 8.125], [5.119, 3.932, 13.541], [1.01, 9.111, 13.178], [6.444, 0.624, 11.323], [0.204, 6.762, 10.24], [1.965, 8.661, 10.241], [10.346, 3.455, 6.56], [1.143, 9.414, 5.872], [2.162, 3.334, 14.82], [9.098, 9.296, 11.339], [4.306, 6.373, 6.004], [8.108, 4.556, 7.06], [7.948, 8.412, 7.692], [8.141, 2.042, 5.808], [3.409, 5.855, 14.458], [7.731, 2.642, 9.635], [9.351, 5.146, 11.7], [2.621, 6.196, 10.94], [5.166, 8.474, 10.661], [8.178, 8.204, 6.072], [4.942, 5.323, 14.414], [1.36, 10.481, 8.276], [1.685, 6.778, 5.878], [4.934, 10.321, 11.127], [6.365, 9.041, 9.69], [1.168, 7.579, 12.579], [8.206, 0.493, 6.362], [6.148, 6.028, 7.808], [10.046, 3.663, 11.489], [6.993, 0.261, 7.456], [3.461, 6.769, 17.094], [1.493, 7.288, 11.038], [1.627, 2.932, 8.406], [8.802, 3.104, 6.885], [9.998, 9.528, 9.973], [5.395, 8.51, 7.39], [6.852, 3.969, 9.311], [0.922, 3.83, 10.645], [4.583, 7.181, 9.793], [9.749, 0.4, 6.876], [2.838, 5.842, 6.531], [2.244, 3.198, 9.9], [9.197, 6.394, 10.665], [8.59, 7.732, 11.369], [6.639, 9.308, 8.125], [1.596, 1.596, 6.186], [2.582, 2.885, 16.304], [2.412, 4.269, 6.246], [7.778, 10.218, 11.56], [6.702, 1.456, 9.971], [9.667, 7.594, 5.882], [8.064, 9.692, 5.367], [3.499, 5.904, 9.616], [0.899, 9.18, 9.127], [7.376, 5.182, 8.377], [8.379, 6.03, 9.323], [10.428, 2.873, 12.822], [3.529, 4.26, 9.765], [5.074, 6.959, 21.276], [4.744, 8.708, 23.087], [3.595, 10.459, 22.662], [7.552, 5.209, 23.041], [9.063, 5.333, 19.17], [9.997, 8.712, 23.085], [7.595, 10.462, 21.082], [6.519, 5.132, 19.351], [0.931, 1.709, 21.555], [1.27, 1.71, 19.388], [6.188, 5.208, 21.563], [9.58, 3.388, 17.571], [3.598, 3.458, 22.659], [2.3, 5.214, 23.038], [6.962, 10.728, 17.21], [7.601, 6.953, 21.08], [3.691, 8.522, 19.314], [7.952, 10.555, 19.003], [5.071, 3.459, 21.268], [5.07, 10.462, 21.277], [10.322, 6.962, 21.272], [2.299, 1.709, 23.028], [9.996, 5.214, 23.088], [8.013, 10.275, 15.537], [4.478, 10.205, 17.693], [8.851, 6.959, 22.665], [6.186, 1.711, 21.566], [9.994, 1.705, 23.083], [8.849, 3.46, 22.67], [1.006, 7.075, 17.376], [2.346, 3.463, 21.075], [2.742, 10.384, 18.955], [2.576, 10.495, 15.319], [7.601, 3.46, 21.083], [1.713, 4.078, 17.324], [10.322, 3.463, 21.279], [1.877, 9.774, 17.129], [2.329, 7.098, 15.484], [10.315, 10.459, 21.266], [7.555, 8.709, 23.033], [7.983, 3.52, 19.032], [2.346, 10.456, 21.074], [2.35, 6.958, 21.075], [2.752, 3.568, 19.046], [7.677, 6.877, 18.925], [4.74, 1.714, 23.087], [2.423, 6.982, 18.958], [3.598, 6.958, 22.663], [8.987, 1.76, 19.413], [5.264, 1.624, 17.59], [10.478, 5.182, 17.662], [6.83, 3.113, 17.435], [3.98, 1.364, 13.503], [2.34, 9.903, 12.709], [0.936, 5.213, 21.56], [1.065, 0.851, 14.287], [2.302, 8.711, 23.032], [8.943, 8.54, 18.798], [1.194, 5.253, 19.417], [8.849, 10.458, 22.664], [7.552, 1.713, 23.042], [10.449, 8.892, 17.503], [1.16, 8.788, 19.387], [4.742, 5.205, 23.082], [0.935, 8.713, 21.557], [6.184, 8.71, 21.563], [9.608, 10.727, 17.536], [6.411, 1.566, 19.4], [3.971, 3.448, 17.28], [9.164, 8.666, 15.913], [1.334, 1.763, 16.703], [6.61, 9.472, 14.462], [10.469, 1.804, 18.058], [10.059, 9.591, 12.624], [6.023, 7.081, 17.656], [5.931, 6.548, 14.092], [8.963, 1.306, 14.782], [6.549, 8.822, 19.459], [8.883, 6.342, 15.059], [5.332, 8.288, 13.986], [8.62, 6.201, 16.955], [3.753, 1.719, 19.05], [3.315, 0.725, 11.91], [6.959, 3.647, 15.712], [5.189, 8.623, 18.218], [5.517, 4.893, 15.918], [4.892, 5.522, 17.61], [10.631, 2.461, 14.688], [1.155, 8.748, 14.774], [8.283, 4.521, 14.857], [3.643, 1.48, 16.094], [3.712, 8.673, 14.952], [6.274, 1.73, 12.484]]}, "run_times": ["melt and quench of 2 cells with the learned potential PET-MAD, 64 runs (165 atoms): 2,039 to 6,008 s each on 4 vCPUs (AMD EPYC, Intel Xeon).", "r²SCAN relaxation, 128 runs (165 atoms): 120 to 684 s each on 16 vCPUs (AMD EPYC, Intel Xeon).", "HSE06 single point, 4 runs (165 atoms): 611 to 783 s each on 16 vCPUs (AMD EPYC)."]}